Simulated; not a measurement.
{"formula": "SrLa5Mg6", "space_group": "Immm", "property": "electric field gradients and quadrupole couplings", "method": {"name": "r²SCAN", "program": "dft", "known_error": "In our tests on 74 crystals, none a known magnet or with a U, 83 quadrupole couplings lay typically 10% from the measured ones, but small ones can be far off, and in four salts with nearly degenerate d orbitals Fe's Mössbauer splittings were mostly 1.6 to 3 times too large."}, "notes": ["The gradients are for atoms at rest. Vzz is the tensor's principal value of largest size. A coupling is the size of eQVzz/h, for the isotope's tabulated quadrupole moment Q (Stone, IAEA, INDC(NDS)-0833, 2021). A site's number counts its element's sites in the structure's order.", "The gradients are those of the magnetic state, whose order, uneven filling of the orbitals or slight distortion can give a site a gradient or an asymmetry that the structure's symmetry forbids. Where it makes a site's atoms differ, the largest is given. An NQR line leaves out the hyperfine field of that order, which would split it."], "caution": "Some of these results are doubtful; see the notes after them.", "structure": {"cell": {"a": 5.68, "b": 8.024, "c": 17.011}, "sites": [["Sr", "2a", 0, 0, 0], ["La", "2d", 0.5, 0, 0.5], ["La", "4i", 0, 0, 0.3303], ["La", "4j", 0.5, 0, 0.1649], ["Mg", "4h", 0, 0.236, 0.5], ["Mg", "8l", 0, 0.2558, 0.1688]], "relaxed_in": "r²SCAN", "starting_structure": "a calculated one from the Alexandria database"}, "values": {"sites": {"Sr": {"Vzz_1e21_V_per_m2": 0.43, "asymmetry": 0.55, "isotope": "87Sr", "quadrupole_coupling_size_MHz": 3.2, "highest_NQR_line_MHz": 0.519}, "La1": {"Vzz_1e21_V_per_m2": 4.65, "asymmetry": 0.01, "Vzz_axis": "along b", "isotope": "139La", "quadrupole_coupling_size_MHz": 23.2, "highest_NQR_line_MHz": 4.97}, "La2": {"Vzz_1e21_V_per_m2": -0.36, "asymmetry": 0.93, "Vzz_axis": "along c", "isotope": "139La", "quadrupole_coupling_size_MHz": 1.81, "highest_NQR_line_MHz": 0.352}, "La3": {"Vzz_1e21_V_per_m2": -2.19, "asymmetry": 0.36, "Vzz_axis": "along b", "isotope": "139La", "quadrupole_coupling_size_MHz": 10.9, "highest_NQR_line_MHz": 2.31}, "Mg1": {"Vzz_1e21_V_per_m2": -0.12, "asymmetry": 0.37, "isotope": "25Mg", "quadrupole_coupling_size_MHz": 0.6, "highest_NQR_line_MHz": 0.176}, "Mg2": {"Vzz_1e21_V_per_m2": 0.11, "asymmetry": 0.23, "isotope": "25Mg", "quadrupole_coupling_size_MHz": 0.506, "highest_NQR_line_MHz": 0.15}}}, "ground_state": {"method": "r²SCAN", "program": "dft", "energy_above_hull_meV_per_atom": 21, "magnetic_order": "ferromagnetic", "kind_of_order_is_decided_in_this_method": false}, "notes_on_the_results": {"notes": ["At La2, a coarser mesh of k-points changes the gradient by 8%.", "At Sr, Mg1 and Mg2, a coarser mesh of k-points may change the gradient by up to a quarter, or by 0.04 × 10²¹ V/m² where it is small.", "Where the asymmetry is near 1, Vzz's sign and axis say little.", "The remaining notes are on the crystal's structure and ground state.", "The magnetic order is undecided, since the lowest states are too close to rank with confidence. DFT often gives a metal weak moments that the real one lacks, so this one's may not be real."]}, "run_times": {"this_property": ["r²SCAN single point with electric field gradients, 2 runs (12 atoms, spin-polarised): 51 s (240 k-points) and 93 s (480 k-points) on 16 vCPUs (AMD EPYC)."]}}